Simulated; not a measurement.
{"film": "phosphosilicate glass with one P to eight Si", "guest": "Sn", "method": "Plane-wave PAW DFT in our DFT code, at Γ, in fixed periodic cells with one added atom of the guest. Many starts were proposed by a learned potential, and r²SCAN found every structure here, with a cutoff of 330 eV, coarse grids and a held total spin. Energies are single points at those structures, with a free spin and the program's search for lower electronic states, in r²SCAN, r²SCAN+rVV10 and PBEsol at 570 eV, and in HSE06 and DD-PBE0 at 510 eV. (The cutoffs are smooth, and the program's warnings quote their upper ends, 10% higher.) Another method may prefer another site, spin or path than r²SCAN's. DD-PBE0 is PBE0 with 1/ε∞ of exact exchange, here 0.46. A full shell with a wide gap was tested for a magnetic state only in r²SCAN. There is no spin–orbit coupling, and no thermal or zero-point term. A cell's highest filled and lowest empty Kohn–Sham levels are given where they lie at the guest, shifted for its images, which can put them outside the gap.", "cells": "The film is modelled by 5 periodic cells, with no surface, which were chosen from 12 for a low energy and a wide gap. Each was built from chosen groups, with no dangling bond, by Wooten, Winer and Weaire's bond switching on our own rough springs, at a chosen 2.2 g/cm³, so its chemistry is assumed, and a deposited film has more defects. The learned potential PET-MAD-S 1.6 then relaxed each, with or without a brief anneal, and kept whichever of 50 or more local disturbances lowered it, and r²SCAN+rVV10 relaxed it to zero stress. This record uses 3 of them.", "check_against_measurements": "We found no measured energy of solution or charge level to check these against. Ten ions' bonds in silica, two silicate glasses and As₂Se₃ were a mean of 3.7% from those in X-ray absorption, and mostly too long, which missed our mark of 3%. The measured ions have compensating charges nearby, which these lack, and six are in a glass of another composition.", "known_errors": "Cells scatter by a median 0.14 eV, and in 10 trials another seed's first search moved the stablest energy by a mean of 0.15 eV (each about 6% of a typical one), and at worst by 0.65 eV. In cells four times as large, 9 energies at charge +1 moved by a mean of 0.02 eV (about 1%), 16 at +2 by 0.10 eV (2%), and 10 at higher charges by 0.25 eV (5%), and at worst by 0.53 eV. About a tenth of charged sites have a potential that is centred away from the guest, and can be further off. VASP's r²SCAN, at the same structures, differed from 21 energies of solution by a mean of 0.04 eV (1.5%). A search twice as hard found a site over 0.1 eV lower for 16 of 81 charges, and ended that much higher for 3. Real films have rarer and deeper sites, and other defects, than a few small cells do, and their density may differ.", "film_alone": {"atoms_in_a_cell": {"Si": 32, "P": 4, "O": 74}, "density_g_per_cm3": 2.31, "r²SCAN_permittivity_at_Γ_as_a_median_of_three_cells": {"static": 4.0, "optical": 2.19}, "gap_at_Γ_eV": {"r²SCAN": 6.0, "r²SCAN+rVV10": 5.88, "PBEsol": 5.3, "HSE06": 7.1, "DD-PBE0": 10.04}}, "definitions": "An energy of solution is that of moving one atom from its own crystal (white (β) Sn, relaxed in each semilocal method on a dense mesh), or from the vacuum, to the lowest site found in a cell. Any electrons go to or from the middle of that method's gap. A real contact sets another Fermi level, and each eV higher adds the charge × 1 eV, so a negative energy needn't mean that the metal dissolves. A charge is the whole cell's, and needn't be the guest's oxidation state. Its images are corrected by Kumagai and Oba's scheme. Charges from 0 to +3 were tried. A learned potential relaxed over 100 starts in a cell, in its voids and its bonds, and at each charge r²SCAN relaxed the lowest few and some others. In cell 2 r²SCAN also started from low sites found there for Al. The guest replaces no atom, so a slow reaction with the film could end lower. A charge has values only if r²SCAN leaves no loose electron, hole or spin in the film in at least half of the cells, though the film's own bonds may take up or give a pair of electrons. A level under 0 or over the gap lies in a band. Two of the film's atoms count as bonded up to 0.33 Å over their covalent radii's sum, unless both are Si, Ge, B or P and they share two or more N, O or C neighbours. A bond is listed as broken or made only if their distance also changes by over 0.5 Å, and a metal's contacts with metals, Si or Ge aren't listed.", "stablest_charge_at_mid-gap": {"r²SCAN": "0", "r²SCAN+rVV10": "0", "PBEsol": "0", "HSE06": "0", "DD-PBE0": "+2"}, "its_mean_energy_of_solution_eV": {"from_its_crystal": {"r²SCAN": 1.35, "r²SCAN+rVV10": 1.21, "PBEsol": 1.44}, "from_the_free_atom": {"r²SCAN": -1.78, "r²SCAN+rVV10": -2.18, "PBEsol": -2.13, "HSE06": -1.38, "DD-PBE0": -1.85}}, "references'_moments_μB": {"the_free_atom": 2.0}, "mean_charge_levels_over_the_valence_edge_eV": {"r²SCAN": {"+3/+2": -1.21, "+2/0": 2.57}, "r²SCAN+rVV10": {"+3/+2": -1.23, "+2/0": 2.55}, "PBEsol": {"+3/+2": -1.51, "+2/0": 2.28}, "HSE06": {"+3/+2": -0.38, "+2/0": 3.51}, "DD-PBE0": {"+3/+2": 1.49, "+2/+1": 5.33, "+1/0": 5.36}}, "methods_agree_on": {"the_stablest_charge": false, "the_sign_from_its_crystal": true, "the_sign_from_the_free_atom": true}, "by_charge": {"0": {"mean_from_its_crystal_eV": {"r²SCAN": 1.35, "r²SCAN+rVV10": 1.21, "PBEsol": 1.44}, "mean_from_the_free_atom_eV": {"r²SCAN": -1.78, "r²SCAN+rVV10": -2.18, "PBEsol": -2.13, "HSE06": -1.38, "DD-PBE0": -1.2}, "r²SCAN_lowest_sites": {"cell 1": {"from_its_crystal_eV": 1.18, "film's_bonds_changed": {"broken": {"P–O": 1}}, "neighbours_Å": "O 2.04, O 2.08, O 2.19", "guest's_Bader_charge_e": 1.5, "cell's_moment_μB": 0, "highest_filled_level": {"over_the_film's_valence_edge_eV": 1.49, "share_on_the_guest": 0.15}}, "cell 2": {"from_its_crystal_eV": 1.5, "film's_bonds_changed": {"broken": {"P–O": 1}}, "neighbours_Å": "O 2.00, O 2.10, O 2.57", "guest's_Bader_charge_e": 1.47, "cell's_moment_μB": 0, "highest_filled_level": {"over_the_film's_valence_edge_eV": 1.67, "share_on_the_guest": 0.08}, "lowest_empty_level": {"over_the_film's_valence_edge_eV": 5.7, "share_on_the_guest": 0.49}, "atoms_within_3.6_Å_of_the_guest_xyz": "O 1.04 1.71 -0.04; O 0.78 -0.24 -1.94; O -1.52 0.51 -2.01; O 2.39 -1.12 0.31; P -0.19 0.25 -3.05; O 0.76 -2.99 -0.92; Si 0.62 3.23 -0.04; Si 2.28 -2.54 -0.55; O 2.37 -0.04 2.70"}, "cell 3": {"film's_bonds_changed": {"broken": {"P–O": 1}}, "neighbours_Å": "O 2.06, O 2.12, O 2.31", "guest's_Bader_charge_e": 1.48, "cell's_moment_μB": 0, "highest_filled_level": {"over_the_film's_valence_edge_eV": 1.62, "share_on_the_guest": 0.19}, "lowest_empty_level": {"over_the_film's_valence_edge_eV": 5.75, "share_on_the_guest": 0.47}}}}, "+1": {"mean_from_its_crystal_eV": {"r²SCAN": 1.91, "r²SCAN+rVV10": 1.72, "PBEsol": 2.07}, "mean_from_the_free_atom_eV": {"r²SCAN": -1.22, "r²SCAN+rVV10": -1.66, "PBEsol": -1.5, "HSE06": -1.23, "DD-PBE0": -1.54}, "r²SCAN_lowest_sites": {"cell 1": {"from_its_crystal_eV": 1.97, "charge_correction_in_that_eV": 0.41, "film's_bonds_changed": "none", "neighbours_Å": "O 2.21", "guest's_Bader_charge_e": 0.9, "cell's_moment_μB": 1.0, "guest's_Hirshfeld_moment_μB": 0.68, "highest_filled_level": {"over_the_film's_valence_edge_eV": 2.84, "share_on_the_guest": 0.63}, "lowest_empty_level": {"over_the_film's_valence_edge_eV": 4.14, "share_on_the_guest": 0.58}}, "cell 2": {"from_its_crystal_eV": 1.72, "charge_correction_in_that_eV": 0.4, "film's_bonds_changed": "none", "neighbours_Å": "O 2.23", "guest's_Bader_charge_e": 0.88, "cell's_moment_μB": 1.0, "guest's_Hirshfeld_moment_μB": 0.76, "highest_filled_level": {"over_the_film's_valence_edge_eV": 2.61, "share_on_the_guest": 0.71}, "lowest_empty_level": {"over_the_film's_valence_edge_eV": 4.04, "share_on_the_guest": 0.61}}, "cell 3": {"charge_correction_in_that_eV": 0.4, "film's_bonds_changed": "none", "neighbours_Å": "O 2.34", "guest's_Bader_charge_e": 0.9, "cell's_moment_μB": 1.0, "guest's_Hirshfeld_moment_μB": 0.74, "highest_filled_level": {"over_the_film's_valence_edge_eV": 2.98, "share_on_the_guest": 0.67}, "lowest_empty_level": {"over_the_film's_valence_edge_eV": 4.22, "share_on_the_guest": 0.56}}}}, "+3": {"mean_from_its_crystal_eV": {"r²SCAN": 6.42, "r²SCAN+rVV10": 6.16, "PBEsol": 6.33}, "mean_from_the_free_atom_eV": {"r²SCAN": 3.29, "r²SCAN+rVV10": 2.77, "PBEsol": 2.76, "HSE06": 2.64, "DD-PBE0": 1.68}, "r²SCAN_lowest_sites": {"cell 1": {"from_its_crystal_eV": 7.28, "charge_correction_in_that_eV": 3.36, "film's_bonds_changed": {"broken": {"Si–O": 1}, "made": {"Si–O": 1}}, "neighbours_Å": "O 2.13, O 2.44, O 2.50", "guest's_Bader_charge_e": 1.63, "cell's_moment_μB": 1.0, "guest's_Hirshfeld_moment_μB": 0.02}, "cell 2": {"from_its_crystal_eV": 6.2, "charge_correction_in_that_eV": 3.19, "film's_bonds_changed": {"broken": {"Si–O": 3}, "made": {"Si–O": 3}}, "neighbours_Å": "O 1.92, O 2.13, O 2.14", "guest's_Bader_charge_e": 2.01, "cell's_moment_μB": 1.0, "guest's_Hirshfeld_moment_μB": 0.53, "lowest_empty_level": {"over_the_film's_valence_edge_eV": -1.27, "share_on_the_guest": 0.49}, "atoms_within_3.6_Å_of_the_guest_xyz": "O 1.58 -1.00 0.44; O 1.20 1.36 -1.11; O -0.76 0.28 1.98; O -0.56 -1.76 -2.25; O -0.60 2.98 -0.90; Si 3.16 -0.59 0.27; P 0.91 2.86 -1.22; P -1.18 -0.66 3.11; O -1.04 -2.10 2.66"}, "cell 3": {"charge_correction_in_that_eV": 3.1, "film's_bonds_changed": {"broken": {"Si–O": 2}, "made": {"Si–O": 2}}, "guest's_Bader_charge_e": 2.03, "cell's_moment_μB": 1.0, "guest's_Hirshfeld_moment_μB": 0.5, "lowest_empty_level": {"over_the_film's_valence_edge_eV": -0.9, "share_on_the_guest": 0.46}}}}}, "doubts": ["Some of these results are doubtful; see the notes after them."], "notes_on_the_results": {"doubts": ["No lower charge than the stablest was tried.", "At charge +3 in cell 1, in r²SCAN, r²SCAN+rVV10, PBEsol and HSE06, a hole lies in the film, or in a new bond between its anions.", "At charge +3 in cell 1, in DD-PBE0, much of the spin lies in the film, away from the guest."]}, "run_times": ["the guest's starting places, by geometry alone, 3 runs: 14 s each on 4 vCPUs (Intel Xeon).", "relaxations with a learned potential, and not DFT, 24 runs (111 atoms): 5 to 29 s each on one shared H100.", "relaxations at each charge, in r²SCAN at the searches' cutoff, in our DFT code, 3 runs (111 atoms): 2,228 to 2,733 s each on 8 vCPUs (AMD EPYC, Intel Xeon).", "relaxations at each charge, in r²SCAN at the searches' cutoff, in our DFT code, 7 runs (111 atoms): 58 to 1,341 s each on 4 vCPUs (AMD EPYC 9755, Intel Xeon).", "single points in r²SCAN, then r²SCAN+rVV10, then PBEsol, with the search for lower states, in our DFT code, 15 runs (110 to 111 atoms): 50 to 485 s each on 8 vCPUs (AMD EPYC, AMD EPYC 9755, Intel Xeon).", "single points in HSE06, then DD-PBE0, with the search for lower states, in our DFT code, 3 runs (110 atoms): 14 to 17 s each on one H200.", "relaxations of the film with the guest taken out, in r²SCAN at the searches' cutoff, in our DFT code, 3 runs (110 atoms): 296 to 312 s each on 4 vCPUs (AMD EPYC 9755).", "single points in HSE06, then DD-PBE0, with the search for lower states, in our DFT code, 12 runs (111 atoms): 15 to 33 s each on one H100.", "single points in r²SCAN, with the search for lower states, in our DFT code, 2 runs (110 atoms): 78 to 85 s each on 8 vCPUs (AMD EPYC 9755).", "the free atom in r²SCAN, in our DFT code (1 atoms): 185 s on 8 vCPUs (AMD EPYC).", "the free atom in r²SCAN+rVV10, in our DFT code (1 atoms): 380 s on 8 vCPUs (AMD EPYC).", "the free atom in PBEsol, in our DFT code (1 atoms): 100 s on 8 vCPUs (AMD EPYC).", "the free atom in HSE06, in our DFT code (1 atoms): 107 s on 8 vCPUs (AMD EPYC).", "the free atom in DD-PBE0, in our DFT code (1 atoms): 122 s on 8 vCPUs (AMD EPYC).", "the guest's own crystal, relaxed in r²SCAN, in our DFT code (4 atoms): 27 s on 8 vCPUs (AMD EPYC).", "the guest's own crystal, relaxed in r²SCAN+rVV10, in our DFT code (4 atoms): 42 s on 8 vCPUs (AMD EPYC).", "the guest's own crystal, relaxed in PBEsol, in our DFT code (4 atoms): 17 s on 8 vCPUs (AMD EPYC)."]}